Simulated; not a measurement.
{"formula": "Ba2MgZn3In4", "space_group": "P-4m2", "property": "plasma frequency and Fermi velocity", "method": {"name": "r²SCAN", "program": "The DFT code and BoltzTraP2 26.3.1", "known_error": "In our tests on 28 metals, its plasma frequencies missed the measured ones by 13% in the median and were mostly too high, most of all in the magnets Fe and FeSn, at 1.7 and 2.6 times the measured."}, "notes": ["BoltzTraP2 interpolated the bands from 528 irreducible k-points. The sums over the Fermi surface are at 300 K, without spin–orbit coupling. The plasma frequency is Drude's, unscreened. All electrons are taken to have one mean free path λ, which isn't calculated. Correlations that make electrons heavier are left out."], "values": {"plasma_frequency_eV": 4.86, "rms_fermi_velocity_1e5_m_per_s": 7.56, "resistivity_times_mean_free_path_1e-16_ohm_m2": 16.3, "lowest_plasma_frequency_eV": 4.6, "highest_plasma_frequency_eV": 4.99, "resistivity_times_mean_free_path_along_best_axis_1e-16_ohm_m2": 15.0, "resistivity_times_mean_free_path_along_worst_axis_1e-16_ohm_m2": 19.7}, "structure": {"cell": {"a": 4.733, "c": 11.792}, "sites": [["Ba", "2g", 0, 0.5, 0.2534], ["Mg", "1a", 0, 0, 0], ["Zn", "1b", 0.5, 0.5, 0], ["Zn", "2g", 0, 0.5, 0.6328], ["In", "1c", 0.5, 0.5, 0.5], ["In", "1d", 0, 0, 0.5], ["In", "2g", 0, 0.5, 0.8644]], "relaxed_in": "r²SCAN", "starting_structure": "a calculated one from the Alexandria database"}, "ground_state": {"method": "r²SCAN", "program": "dft", "energy_above_hull_meV_per_atom": 62, "magnetic_order": "none"}, "notes_on_the_results": {"notes": ["The plasma frequency is 4.99 eV in the ab plane and 4.60 along c, with a root mean square of 4.86. On their own k-mesh, these sums have 0.42 states per eV and atom at the Fermi level.", "The resistivity times λ is 15.0 × 10⁻¹⁶ Ω m² in the ab plane and 19.7 along c, with a harmonic mean of 16.3."]}, "run_times": {"this_property": ["r²SCAN single point with band energies (10 atoms, 196 k-points, bands at 40 k-points): 24 s on 4 vCPUs (AMD EPYC).", "r²SCAN single point with band energies, 6 runs (10 atoms, 196 k-points): from 15 s (bands at 216 k-points) to 28 s (bands at 528 k-points) on 16 vCPUs (AMD EPYC), summing to 2.0 min.", "BoltzTraP2, band interpolation and Boltzmann transport, 4 runs (10 atoms, 6 bands): from 6 s (40 irreducible k-points) to 8 s (528 irreducible k-points) on 4 vCPUs (Intel Xeon), summing to 26 s.", "Together these used 36 vCPU-minutes."]}}